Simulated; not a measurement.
{"material": "amorphous SiO₂/largely crystalline HfO₂ with an oxide layer of 75% Sr and 25% Sn", "family": "dipole layers between amorphous silica and largely crystalline hafnia", "design": {"dopant": "Sr", "codopant": "Sn", "share": 25}, "added_cations_1e14_per_cm2": {"Sn": 1.81, "Sr": 5.44}, "method": "Learned potentials made this structure. NEP89 quenched the two films, and PET-MAD relaxed them, and then, with every mass set to 25 u, melted the middle of the stack at 5000 K, held it at 3200 K for 4.5 ps, cooled it to 1400 K in 9 ps and then to 100 K, and relaxed it. r²SCAN at 500 eV (PAW, Γ point, dipole correction) then relaxed it for up to 12 steps, towards 0.12 eV/Å. Atoms tagged 0 stayed where the potentials put them, and those tagged 2 moved as one body. The undoped stacks' and crystalline oxides' values were calculated beforehand in the DFT code, with the same PAW files. A threshold shift is the vacuum step of a blank, which is the same stack with a layer of HfO₂, less this stack's.", "check_against_measurements": "This method missed its check: for six elements, differences between mean shifts were 0.32 V off, where 0.25 was allowed and predicting no change gives 0.44. That supports a large change's direction, and not its size. The other quantities are unchecked. No measured shift was compared for Sn. Measured with Sr alone, in other stacks: the most negative of five caps of unknown dose (Kirsch et al., Applied Physics Letters, 2008), whose shifts were 0.25 to 0.6 V in size (Sivasubramani et al., VLSI Symposium 2007).", "limits": "There is no silicon channel, gate metal or fixed charge, and the layer was put at the interface by hand. The potentials have no explicit long-range electrostatics. PET-MAD's energies favour large dipoles more than r²SCAN's do, so it probably exaggerates differences between layers. The slab's free faces can set its gap. The melt's height is fixed by an assumed volume for each oxide, which the added thickness mostly repeats.", "note": "This is one small glass. Its step scatters from glass to glass by 0.6 to 1.2 V, depending on the layer, so only the mean of many is a prediction. A state's shares are as the DFT code divides it among the atoms, and another division would give other shares.", "zero_of_the_shifts": "The blank only adds HfO₂ to HfO₂, which should shift nothing, yet its vacuum step lies 0.26 ± 0.05 V from that of the stack with no layer, for an unknown cause. So the zero of these shifts is unsure by about that much, and those from the blank were mostly more negative than the measured ones.", "threshold_shift_of_all_cells_V": {"mean": -0.89, "standard_error": 0.088, "cells": 121, "mean_from_the_stack_with_no_layer": -0.623}, "r2SCAN": {"vacuum_step_hafnia_less_silica_eV": -1.103, "slab_gap_eV": 3.23, "highest_filled_state_shares": {"Si": 0.02, "O": 0.94, "Hf": 0.02, "Sn": 0.0, "Sr": 0.02}, "lowest_empty_state_shares": {"Si": 0.0, "O": 0.44, "Hf": 0.55, "Sn": 0.0, "Sr": 0.0}, "threshold_shift_V": -0.057, "largest_force_left_eV_per_angstrom": 0.113, "dopants": {"Sn": {"effective_coordination_number": 5.59, "oxygen_bond_angstrom": 2.078, "share_of_its_oxygens_on_Si": 0.3, "share_of_its_oxygens_on_Hf": 0.6}, "Sr": {"effective_coordination_number": 5.51, "oxygen_bond_angstrom": 2.552, "share_of_its_oxygens_on_Si": 0.5, "share_of_its_oxygens_on_Hf": 0.46}}, "Si_O_Si_bridges": 43, "oxygens_on_one_Si": 10, "O_O_bonds": 0}, "structure_from_the_learned_potentials": {"cell_angstrom": [10.5, 10.5, 30.0], "elements": "Si Si O O Si O Si O Si Si O O O O O O Si O O Si O O Si O O O O O Si O O O O Si O O Si Si O O Si O Si Si O O Si Si O O O O O O Si O O O O O O O Si O O Si O Si Si O O Si O O O O O O Hf O Hf O O O Hf O O O O O O O Hf O O Hf O O O Hf O Hf Hf Hf Hf O Hf O Hf Hf O Hf O O O O O Hf O O Hf Hf O O Hf Hf O O O O O O O O O Hf Hf O O O Hf O Hf Hf Sn O Sr O O O O Sr Sr O O Sn O O Sr Sr Sr O", "tags": "010100001110000111011110010011111110011000011100010101100011100111101110222111122111211111221222111121221221211221212112212121111211122211211112111111111111111111", "positions_angstrom": [[4.026, 0.804, 6.423], [6.76, 5.14, 14.359], [7.85, 9.579, 5.577], [7.848, 6.339, 10.406], [6.425, 9.243, 6.335], [7.815, 1.216, 8.791], [9.622, 6.257, 6.252], [5.628, 2.714, 9.07], [4.415, 7.939, 12.229], [2.769, 2.618, 10.919], [1.665, 5.73, 11.907], [0.784, 2.546, 5.732], [5.471, 4.987, 5.784], [0.204, 5.222, 5.552], [9.85, 6.064, 7.871], [3.548, 7.374, 10.939], [7.214, 2.531, 9.546], [1.752, 9.935, 9.808], [6.724, 6.075, 7.844], [7.116, 5.409, 9.266], [0.043, 4.543, 10.18], [3.55, 3.932, 10.446], [0.625, 4.446, 11.733], [9.876, 7.841, 5.905], [8.093, 5.905, 5.743], [4.422, 9.573, 12.173], [2.8, 4.302, 5.672], [1.184, 4.244, 7.745], [7.432, 6.89, 11.883], [3.788, 1.62, 11.663], [1.541, 6.419, 9.336], [2.159, 1.953, 9.589], [7.429, 2.376, 11.079], [4.733, 4.029, 9.351], [5.677, 5.169, 9.979], [3.598, 0.368, 7.957], [8.024, 10.09, 8.701], [2.026, 6.885, 10.807], [5.957, 7.517, 11.966], [4.524, 2.376, 6.267], [1.084, 0.961, 6.036], [5.212, 10.276, 5.951], [9.383, 9.387, 6.147], [8.556, 9.651, 11.722], [8.008, 9.31, 15.283], [3.701, 0.783, 14.165], [1.238, 4.073, 6.133], [2.177, 0.593, 8.745], [4.113, 4.438, 7.924], [9.243, 1.172, 14.706], [6.049, 7.687, 5.936], [3.723, 7.398, 13.577], [2.629, 0.649, 5.555], [7.989, 9.554, 10.224], [7.946, 0.247, 14.533], [6.734, 9.429, 7.937], [9.28, 9.691, 7.752], [1.032, 0.646, 7.623], [7.858, 3.984, 8.994], [1.551, 3.096, 11.885], [1.07, 8.096, 11.431], [10.432, 10.447, 5.454], [4.257, 4.004, 6.367], [7.794, 10.477, 12.877], [5.947, 6.33, 15.119], [1.103, 9.72, 11.269], [10.09, 10.186, 11.589], [0.467, 5.274, 8.765], [3.558, 0.35, 12.641], [8.563, 8.073, 12.226], [1.959, 10.472, 12.414], [6.55, 6.152, 6.25], [5.443, 9.8, 23.734], [7.909, 8.381, 22.391], [2.894, 9.924, 23.847], [3.623, 4.53, 18.434], [5.902, 2.988, 19.603], [1.309, 10.071, 20.144], [2.6, 2.952, 17.637], [10.416, 9.952, 23.89], [9.745, 1.377, 23.537], [3.839, 8.253, 17.975], [0.176, 8.248, 21.836], [9.012, 4.566, 18.388], [9.512, 4.715, 23.404], [8.376, 6.677, 16.454], [6.647, 1.121, 15.031], [4.311, 2.542, 16.481], [6.045, 0.618, 17.821], [0.202, 4.785, 21.779], [3.005, 6.581, 23.775], [7.933, 4.529, 22.22], [5.184, 1.158, 19.669], [0.508, 3.04, 23.684], [8.378, 6.407, 23.865], [6.665, 9.985, 22.164], [5.137, 9.082, 15.48], [5.726, 4.127, 13.701], [5.371, 4.937, 21.759], [2.632, 6.511, 18.286], [5.473, 1.325, 21.928], [5.197, 8.194, 19.563], [4.148, 8.264, 23.286], [1.838, 3.036, 22.158], [6.825, 7.878, 16.004], [2.661, 8.29, 21.871], [1.55, 9.987, 22.241], [0.96, 3.0, 20.017], [4.2, 1.077, 23.538], [0.013, 1.19, 19.552], [9.38, 6.568, 19.979], [9.57, 8.056, 23.442], [0.318, 6.467, 23.746], [4.083, 9.86, 19.916], [2.738, 4.829, 21.931], [6.628, 10.074, 20.117], [5.726, 1.768, 24.546], [5.28, 4.914, 19.639], [6.598, 8.242, 17.993], [8.596, 2.987, 24.246], [6.874, 6.356, 22.348], [0.073, 4.883, 19.64], [7.984, 0.897, 22.816], [0.155, 1.257, 21.819], [4.268, 4.964, 23.44], [8.005, 6.42, 18.45], [9.308, 10.057, 20.085], [8.837, 1.369, 18.367], [1.676, 3.161, 15.902], [3.424, 3.041, 23.609], [1.351, 8.299, 18.223], [6.691, 6.606, 20.207], [4.049, 6.582, 19.811], [5.496, 6.793, 23.722], [2.678, 1.172, 22.017], [1.631, 6.491, 22.177], [7.929, 10.082, 18.56], [3.079, 10.283, 16.501], [5.956, 4.32, 24.226], [3.423, 1.502, 18.865], [2.63, 9.961, 18.477], [6.365, 5.289, 18.033], [10.454, 8.308, 19.676], [6.785, 2.834, 23.306], [3.219, 8.308, 15.419], [10.144, 4.572, 12.974], [3.663, 4.579, 14.741], [7.664, 5.873, 13.122], [1.404, 8.737, 14.782], [7.843, 4.284, 15.217], [2.842, 6.498, 16.205], [1.115, 0.733, 15.175], [0.026, 7.21, 13.596], [5.384, 8.321, 21.663], [1.171, 4.973, 17.963], [4.861, 0.657, 15.897], [1.14, 1.055, 17.918], [9.044, 8.434, 18.247], [10.098, 4.534, 16.104], [7.043, 3.012, 17.253], [8.13, 2.914, 13.112], [1.375, 6.511, 20.069]]}, "structure_after_r2SCAN": {"cell_angstrom": [10.5, 10.5, 30.0], "elements": "Si Si O O Si O Si O Si Si O O O O O O Si O O Si O O Si O O O O O Si O O O O Si O O Si Si O O Si O Si Si O O Si Si O O O O O O Si O O O O O O O Si O O Si O Si Si O O Si O O O O O O Hf O Hf O O O Hf O O O O O O O Hf O O Hf O O O Hf O Hf Hf Hf Hf O Hf O Hf Hf O Hf O O O O O Hf O O Hf Hf O O Hf Hf O O O O O O O O O Hf Hf O O O Hf O Hf Hf Sn O Sr O O O O Sr Sr O O Sn O O Sr Sr Sr O", "tags": "010100001110000111011110010011111110011000011100010101100011100111101110222111122111211111221222111121221221211221212112212121111211122211211112111111111111111111", "positions_angstrom": [[4.026, 0.804, 6.423], [6.848, 4.916, 14.178], [7.85, 9.579, 5.577], [7.99, 6.258, 10.323], [6.425, 9.243, 6.335], [7.815, 1.216, 8.791], [9.622, 6.257, 6.252], [5.628, 2.714, 9.07], [4.551, 7.845, 12.012], [2.802, 2.585, 10.838], [1.75, 5.643, 11.873], [0.784, 2.546, 5.732], [5.471, 4.987, 5.784], [0.204, 5.222, 5.552], [9.85, 6.064, 7.871], [3.634, 7.26, 10.775], [7.206, 2.53, 9.502], [1.846, 9.92, 9.808], [6.724, 6.075, 7.844], [7.166, 5.373, 9.224], [0.072, 4.506, 10.185], [3.582, 3.921, 10.436], [0.702, 4.39, 11.719], [9.876, 7.841, 5.905], [8.093, 5.905, 5.743], [4.525, 9.48, 11.926], [2.8, 4.302, 5.672], [1.184, 4.244, 7.745], [7.563, 6.82, 11.785], [3.835, 1.523, 11.456], [1.542, 6.398, 9.322], [2.118, 1.991, 9.52], [7.378, 2.378, 11.031], [4.76, 4.041, 9.342], [5.74, 5.151, 9.97], [3.598, 0.368, 7.957], [8.024, 10.09, 8.701], [2.09, 6.812, 10.791], [6.112, 7.488, 11.768], [4.524, 2.376, 6.267], [1.084, 0.961, 6.036], [5.212, 10.276, 5.951], [9.383, 9.387, 6.147], [8.708, 9.546, 11.666], [8.305, 9.211, 15.251], [4.01, 0.755, 13.932], [1.238, 4.073, 6.133], [2.177, 0.593, 8.745], [4.113, 4.438, 7.924], [9.458, 1.119, 14.656], [6.049, 7.687, 5.936], [3.933, 7.249, 13.352], [2.629, 0.649, 5.555], [8.06, 9.521, 10.208], [8.192, 0.141, 14.487], [6.734, 9.429, 7.937], [9.28, 9.691, 7.752], [1.032, 0.646, 7.623], [7.879, 3.945, 8.918], [1.63, 3.03, 11.87], [1.183, 8.024, 11.436], [10.432, 10.447, 5.454], [4.257, 4.004, 6.367], [7.994, 10.382, 12.843], [6.006, 6.052, 14.987], [1.222, 9.626, 11.262], [10.216, 10.131, 11.54], [0.467, 5.274, 8.765], [3.713, 0.258, 12.456], [8.709, 7.977, 12.164], [2.096, 10.364, 12.413], [6.55, 6.152, 6.25], [5.601, 9.295, 23.335], [8.067, 7.876, 21.993], [3.052, 9.419, 23.448], [3.778, 4.076, 18.152], [6.06, 2.539, 19.258], [1.462, 9.571, 19.775], [2.759, 2.5, 17.37], [10.575, 9.447, 23.491], [9.903, 0.872, 23.138], [4.025, 7.764, 17.43], [0.331, 7.725, 21.44], [9.194, 4.132, 17.913], [9.67, 4.21, 23.006], [8.606, 6.427, 15.958], [6.868, 0.975, 14.918], [4.527, 2.205, 16.297], [6.22, 0.19, 17.503], [0.343, 4.275, 21.366], [3.163, 6.076, 23.376], [8.091, 4.024, 21.822], [5.345, 0.702, 19.312], [0.667, 2.535, 23.285], [8.536, 5.902, 23.466], [6.823, 9.48, 21.765], [5.389, 8.838, 15.117], [5.89, 3.924, 13.4], [5.53, 4.461, 21.359], [2.797, 5.991, 17.873], [5.631, 0.82, 21.53], [5.388, 7.728, 19.146], [4.306, 7.759, 22.887], [1.996, 2.531, 21.759], [7.009, 7.63, 15.623], [2.819, 7.786, 21.472], [1.708, 9.482, 21.842], [1.156, 2.517, 19.594], [4.358, 0.572, 23.139], [0.171, 0.704, 19.2], [9.538, 6.083, 19.533], [9.728, 7.551, 23.043], [0.476, 5.962, 23.347], [4.251, 9.356, 19.474], [2.897, 4.324, 21.532], [6.794, 9.588, 19.726], [5.884, 1.263, 24.147], [5.463, 4.47, 19.252], [6.792, 7.813, 17.59], [8.754, 2.482, 23.847], [7.032, 5.851, 21.949], [0.231, 4.396, 19.219], [8.142, 0.392, 22.418], [0.314, 0.786, 21.421], [4.426, 4.46, 23.041], [8.202, 5.972, 17.97], [9.465, 9.567, 19.716], [9.007, 0.935, 18.048], [1.901, 2.593, 15.596], [3.582, 2.536, 23.21], [1.558, 7.8, 17.873], [6.875, 6.155, 19.8], [4.22, 6.162, 19.38], [5.655, 6.288, 23.323], [2.836, 0.668, 21.618], [1.79, 5.986, 21.778], [8.121, 9.633, 18.174], [3.325, 9.966, 16.205], [6.114, 3.815, 23.827], [3.551, 1.052, 18.605], [2.778, 9.499, 18.099], [6.548, 4.85, 17.652], [10.622, 7.82, 19.286], [6.944, 2.329, 22.908], [3.476, 7.851, 15.24], [10.256, 4.435, 13.001], [3.781, 3.946, 14.411], [7.753, 5.83, 13.05], [1.622, 8.343, 14.732], [7.919, 4.015, 14.997], [2.991, 5.951, 15.821], [1.3, 0.281, 14.948], [-0.138, 7.006, 13.949], [5.53, 7.836, 21.255], [1.355, 4.427, 17.553], [5.068, 0.35, 15.642], [1.286, 0.516, 17.575], [9.249, 7.99, 17.853], [10.307, 3.809, 15.636], [7.244, 2.6, 16.953], [8.266, 2.7, 12.969], [1.53, 5.979, 19.666]]}, "run_times": ["melt and quench of 2 cells with the learned potential PET-MAD, 64 runs (162 atoms): 2,131 to 4,715 s each on 4 vCPUs (AMD EPYC, Intel Xeon).", "r²SCAN relaxation, 127 runs (162 atoms): 116 to 2,075 s each on 16 vCPUs (AMD EPYC, Intel Xeon).", "HSE06 single point, 3 runs (162 atoms): 518 to 958 s each on 16 vCPUs (AMD EPYC)."]}